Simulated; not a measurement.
{"formula": "ScRh2", "space_group": "Fd-3m", "property": "Bader charges", "method": {"name": "r²SCAN, with Bader's analysis of the density", "program": "our DFT code", "known_error": "In our tests on over 100 crystals, our DFT code's and VASP's mean charges of an element differed by 0.01 e in the median, and by about 0.3 e at most, in perchlorates, where our DFT code's match a calculation with all the electrons."}, "notes": ["A Bader charge is not an oxidation state: in a salt it's usually smaller, and in an alloy it also counts how the atoms share the space.", "Our own script averages the atoms' charges, and gives any maximum of the density on a bond between two like atoms of a non-metal or metalloid to those atoms.", "Electrons between the atoms, as in an electride, count as an atom's unless the density has a maximum there."], "structure": {"origin_choice": 2, "cell": {"a": 7.296}, "sites": [["Sc", "8a", 0.125, 0.125, 0.125], ["Rh", "16d", 0.5, 0.5, 0.5]], "relaxed_in": "r²SCAN", "starting_structure": "a calculated one from the Open Quantum Materials Database"}, "values": {"mean_charges_e": {"Sc": 1.62, "Rh": -0.81}, "mean_basin_volumes_Å3": {"Sc": 11.1, "Rh": 18.7}}, "ground_state": {"method": "r²SCAN", "program": "our DFT code", "energy_above_hull_meV_per_atom": 55, "magnetic_order": "none"}, "run_times": {"this_property": ["Our DFT code, r²SCAN single point with Bader charges (6 atoms, 1,024 k-points): 11 s on 4 vCPUs (Intel Xeon)."]}}